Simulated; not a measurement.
{"formula": "Sr3InCrO6", "space_group": "R-3c", "property": "lattice thermal conductivity", "of": {"temperature_K": 600}, "method": {"name": "the phonons' Boltzmann equation with three-phonon, four-phonon and isotope scattering but none by spins, and wave-like tunnelling between branches, on forces from r²SCAN+U", "program": "The DFT code, phono3py 4.13 and FourPhonon 1.3, with our own scripts for the force constants", "known_error": "In our test of r²SCAN near 300 K on 7 crystals with such strongly damped phonons, it was typically a factor of 1.4 from the measured value, and mostly too low. None of those was a metal or a magnet, or held hydrogen."}, "notes": ["The crystal is taken as perfectly ordered, and any mixing of its elements on one kind of site, as in a solid solution, would usually lower the conductivity, and greatly if their masses differ widely.", "The conductivity is a mean over directions, for the perfect lattice as it is at 0 K, whether or not that survives to this temperature.", "The force constants were fitted to the forces in 64 randomly displaced supercells, with Born charges found by perturbation theory with PBEsol+U, on the crystal as relaxed in that, with a U of 2.8 eV on Cr.", "The forces are those of the antiferromagnetic state that was calculated, at 0 K. Heat that the spins carry is left out, and so is their scattering of phonons. That scattering would lower the lattice's part, above all where the spins are disordered. In our test at 300 K, MnF₂, MnO and MnTe, and NiO and Fe₂O₃ with a U, came out at 0.7 to 1.4 times their measured conductivities, but Cr₂O₃ at 3.4 times.", "The strongest bonds set the cubic forces' share, which says little of a loosely held atom.", "The carriers' medians are weighted by the heat that each mode carries, and that of the free path needn't be the product of the other two. These medians follow whichever modes still carry the heat, so more scattering can raise them.", "Branches are counted from the lowest at each wavevector.", "The phonons' mesh has 375 wavevectors, and a listed mode's share of the heat is that of all its equivalent wavevectors together. The modes nearest Γ also stand for the longer waves that the mesh misses, so their shares, and those of the lowest frequencies, depend on the mesh.", "Tunnelling between branches is in the conductivity, and is left out of the shares of the heat and of the medians.", "The grains' walls are taken to scatter every phonon. The values by axis within one grain have the bulk crystal's tunnelling.", "The heat capacity and the diffusivity too are the vibrations' alone.", "Wavevectors q are in the reciprocal axes of the conventional cell.", "The remaining notes are on the crystal's structure and ground state.", "In our tests on oxides, the gap in r²SCAN with a U missed measured ones by 0.5 eV on average, and was about as often too wide as too narrow.", "r²SCAN+U can choose the wrong magnetic order, or give one to a crystal that really has none."], "caution": "Some of these results are doubtful; see the notes after them.", "structure": {"cell": {"a": 9.693, "c": 11.171}, "sites": [["Sr", "18e", 0.366, 0, 0.25], ["In", "6a", 0, 0, 0.25], ["Cr", "6b", 0, 0, 0], ["O", "36f", 0.0206, 0.1728, 0.3886]], "relaxed_in": "r²SCAN+U (U = 1 eV on Cr)", "starting_structure": "a calculated one from the Materials Cloud three-dimensional crystals database, as copied in the data set Massive Atomic Diversity"}, "values": {"conductivity_W_per_m_K": 2.9, "conductivity_by_axis_W_per_m_K": {"a": 2.4, "b": 2.4, "c": 4.0}, "isotopically_pure_conductivity_W_per_m_K": 2.9, "conductivity_in_100_nm_grains_W_per_m_K": 2.4, "conductivity_by_axis_within_one_100_nm_grain_W_per_m_K": {"a": 2.0, "b": 2.0, "c": 3.3}, "frequency_below_which_heat_is_carried_in_100_nm_grains_cm-1": {"50%": 78, "90%": 210}, "percent_of_heat_by_the_lowest_three_branches_in_100_nm_grains": 66, "lattice_thermal_diffusivity_mm2_per_s": 1.0, "isochoric_heat_capacity_MJ_per_m3_K": 2.86, "heat_carriers": {"median_free_path_nm": 15, "median_speed_km_per_s": 3.1, "median_lifetime_ps": 3.8, "percent_of_heat_capacity_that_carries_half_the_heat": 0.76}, "frequency_below_which_heat_is_carried_cm-1": {"50%": 66, "90%": 188}, "percent_of_heat_by_frequency_cm-1": {"0 to 50": 34, "50 to 100": 39, "100 to 150": 11, "150 to 200": 7, "200 to 250": 2, "250 to 300": 2, "over 300": 4}, "percent_of_heat_by_branch": {"1": 21, "2": 27, "3": 24, "4": 3, "5": 2, "6": 1, "7 to 66": 23}, "modes_that_carry_the_most_heat": [{"branch": 3, "at": "q = (1/5, 0, 0)", "equivalent_wavevectors": 6, "frequency_cm-1": 47, "speed_km_per_s": 5.7, "lifetime_ps": 9.0, "percent_of_heat": 5.3}, {"branch": 2, "at": "q = (1/5, 0, 0)", "equivalent_wavevectors": 6, "frequency_cm-1": 26, "speed_km_per_s": 3.3, "lifetime_ps": 21, "percent_of_heat": 4.3}, {"branch": 3, "at": "q = (0, 0, 1/5)", "equivalent_wavevectors": 2, "frequency_cm-1": 42, "speed_km_per_s": 6.8, "lifetime_ps": 19, "percent_of_heat": 4.0}, {"branch": 2, "at": "q = (1/5, 0, 1/5)", "equivalent_wavevectors": 6, "frequency_cm-1": 38, "speed_km_per_s": 3.8, "lifetime_ps": 16, "percent_of_heat": 3.2}, {"branch": 1, "at": "q = (1/5, 0, 0)", "equivalent_wavevectors": 6, "frequency_cm-1": 26, "speed_km_per_s": 3.2, "lifetime_ps": 17, "percent_of_heat": 3.1}, {"branch": 3, "at": "q = (1/5, 0, 1/5)", "equivalent_wavevectors": 6, "frequency_cm-1": 59, "speed_km_per_s": 5.7, "lifetime_ps": 6.4, "percent_of_heat": 3.0}, {"branch": 3, "at": "q = (0, 1/5, 1/5)", "equivalent_wavevectors": 6, "frequency_cm-1": 57, "speed_km_per_s": 5.6, "lifetime_ps": 6.2, "percent_of_heat": 2.8}, {"branch": 2, "at": "q = (0, 1/5, 1/5)", "equivalent_wavevectors": 6, "frequency_cm-1": 39, "speed_km_per_s": 3.7, "lifetime_ps": 14, "percent_of_heat": 2.8}], "heat_capacity_weighted_anharmonic_linewidth_percent_of_frequency": 4.4, "cubic_forces_at_classical_thermal_displacements_percent_of_harmonic": 20, "four_phonon_percent_of_heat_carrying_phonons_scattering": 8, "tunnelling_percent_of_conductivity": 19}, "ground_state": {"method": "r²SCAN+U", "program": "dft", "energy_above_hull_meV_per_atom": 0, "magnetic_order": "antiferromagnetic"}, "notes_on_the_results": {"notes": ["The conductivity would be 7% higher without four-phonon scattering, and unchanged in the relaxation-time approximation.", "Our own correction for the longest sound waves, which phono3py's mesh samples poorly, gives 12% of the conductivity.", "Tunnelling isn't calculated again for the mean values without four-phonon scattering, with one isotope of each element and in grains, but is held at 0.56 W/(m K).", "By the fitted force constants, the lowest optical mode at Γ is 105 cm⁻¹, moving the atoms mostly perpendicular to c, with 62% of its kinetic energy on In and 31% on Sr; and the lowest mode of the waves that double the cell, at q = (1/2, 0, 1/2), is 74 cm⁻¹, moving the atoms mostly perpendicular to c, with 49% of its kinetic energy on Sr, 31% on In and 14% on O.", "At 600 K its phonons are strongly damped. Heat then also shifts their frequencies, which is left out, and can change the value by a third or more.", "A separate calculation of its harmonic spectrum, by frozen waves, found no imaginary mode at its own wavevectors."]}, "run_times": {"this_property": ["Drawing of randomly displaced supercells: 3 s on 4 vCPUs (Intel Xeon).", "r²SCAN+U single point, 68 runs (spin-polarised): from 15 s (66 atoms, 4 k-points) to 78 s (110 atoms, 2×2×2 k-mesh) on 16 vCPUs (AMD EPYC), summing to 40 min.", "PBEsol+U single point (22 atoms, 32 k-points, spin-polarised): 11 s on 4 vCPUs (AMD EPYC).", "PBEsol+U single point (22 atoms, 128 k-points, spin-polarised): 10 s on 16 vCPUs (AMD EPYC).", "PBEsol+U relaxation (22 atoms, 32 k-points, spin-polarised, 6 steps): 9 s on 16 vCPUs (AMD EPYC).", "PBEsol+U single point with band energies, 2 runs (22 atoms, 128 k-points, spin-polarised): 14 s (bands at 55 k-points) and 15 s (bands at 35 k-points) on 16 vCPUs (AMD EPYC).", "PBEsol+U DFPT permittivity and Born charges with their ground state (22 atoms, 54 k-points, 96-point k-mesh for the field's response in a reduced basis, spin-polarised): 4.2 min on 16 vCPUs (AMD EPYC).", "phono3py and FourPhonon, phonon Boltzmann transport with three-phonon scattering and randomly sampled four-phonon processes, after a fit of force constants to given forces (22 atoms, 375 three-phonon q-points): 5.5 min on 16 vCPUs (Intel Xeon).", "Together these used 13 vCPU-hours."]}}